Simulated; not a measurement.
{"step": "a step that breaks Zr43–H262, Hf48–H262 and Si154–H263 and forms Zr43–H263, Hf48–H263 and Si154–H262, which the search gave in place of the O vacancy + H₂ → 2 H on its cations", "site": "a vacancy of O", "place": "0.6 Å into the amorphous SiO₂ from interface 1, orthorhombic Hf₀.₅Zr₀.₅O₂(100) under amorphous SiO₂", "stack": "orthorhombic Hf₀.₅Zr₀.₅O₂(100) on amorphous SiO₂", "model": "The clean cell has 261 atoms and is 11.3 × 11.3 Å in the plane. It repeats 13 Å of orthorhombic Hf₀.₅Zr₀.₅O₂ and 13 Å of amorphous SiO₂, with no vacuum. The periodic stack has 13 Å of orthorhombic Hf₀.₅Zr₀.₅O₂(100), at its own lattice, and 13 Å of amorphous SiO₂, with two abrupt interfaces and no hydrogen. The crystal's longest axis is normal to the interfaces, so it is polarised along them, and not across them. The glass was melted and quenched between the crystal's faces, with springs to keep the crystal whole, on the learned potential NEP89, and then annealed on the learned potential PET-MAD, while a restraint kept the layers from polarising along the normal. This one was chosen from 8 that r²SCAN relaxed, by their energies, gaps, built-in fields and odd coordinations. It was made with Hf, of which Zr then replaced half, in an ordered pattern. r²SCAN aged it by keeping whichever of 252 local disturbances lowered it, and relaxed its atoms and its period. It is one model of many possible local structures.", "method": "Plane-wave PAW DFT in our DFT code, with waves that fade out about a cutoff of 510 eV and end at 561, the one k-point (¼, ¼, ¼) and 0.01 eV of Gaussian smearing. A model of springs sketched routes for this step, with its possible partners and the sides from which they meet. PET-MAD and another learned potential followed those, and proposed 1 route. The meta-GGA r²SCAN took a single point at each one's top, and relaxed the ends of each, with all atoms free in a fixed lattice. It ran a climbing-image nudged elastic band of five inner images on 1 of them. The screened hybrid HSE06 then relaxed that route's ends and band again. The values in the double range-separated hybrid HISS are single points on HSE06's structures. The values in r²SCAN+rVV10 and the GGA RPBE are single points on r²SCAN's structures. The periodic images of each stage's fitted dipole are removed by this study's own model of layered dielectrics. Every functional's start, top and end were solved with a search for lower electronic states. This is one step at one site of one model, and another mechanism can be lower. The energies have no vibrations, tunnelling or temperature.", "known_errors": "Against 10 measured activation energies of H₂'s reaction with dangling bonds and of the H's loss, with zero-point terms, HSE06 was 0.35 eV off on average (16% of their size). That missed our marks, but beat predicting no change between like cases. The others' mean misses were: HISS 0.36 eV (17%), r²SCAN 0.39 eV (18%). At the Si and Ge of a channel, its barriers counted from H₂ in the gas were on average 0.33 eV too low (21%), and its energies to free an H atom 0.48 eV too high (18%). Some of the measured barriers count from H₂ dissolved in the oxide, which could move that first error by 0.1 eV (6%) either way. Those are all in Si, SiGe, SiC or SiO₂, and no other material's, passivant's or step's energy was checked. In 162 cases drawn at random, a wider search from another seed found a top over 0.1 eV lower in r²SCAN for 11, by up to 1.05 eV (65% of its barrier). In 124 cases, VASP's r²SCAN barrier on the same structures differed by 0.01 eV on average (0.9%). A site alone was relaxed once from the clean stack's structure, with no search for lower forms. ", "notes": ["The path was begun for the named step, so a more direct one between these ends can be much lower.", "In HSE06 and r²SCAN the step between the relaxed ends differs from its name, as Si154–H263 also breaks and H262–H263 is parted at both ends."], "conventions": "The reaction energy is the end's less the start's. Each is this route's own local minimum, with the reactants or the products side by side, and their lowest form can lie well under it. Atoms keep their numbers in the clean stack, but for added ones and the site's own H, which follow those, and z runs across the layers. Each near atom is given in one periodic image, so a bond may cross the cell's edge. An IAO charge is an atom's charge in our DFT code's intrinsic atomic orbitals.", "bonds_in_HSE06": {"broken": ["Zr43–H262", "Hf48–H262", "Si154–H263"], "formed": ["Zr43–H263", "Hf48–H263", "Si154–H262"]}, "barrier_eV": {"HSE06": 1.7, "HISS": 1.95}, "reverse_barrier_eV": {"HSE06": 1.7, "HISS": 1.95}, "reaction_energy_eV": {"HSE06": 0.0, "HISS": 0.0}, "paths": {"HSE06": {"distance_along_it_angstrom": [0.0, 1.4, 2.77, 4.04, 5.33, 6.71, 8.3], "uncorrected_energy_eV": [0.0, 0.09, 1.44, 1.7, 1.48, 0.18, 0.0], "lengths_angstrom": {"Zr43–H262": [2.07, 2.17, 2.53, 2.49, 2.89, 3.52, 3.61], "Zr43–H263": [3.62, 3.6, 2.99, 2.74, 2.49, 2.24, 2.07], "Hf48–H262": [2.01, 1.94, 2.16, 2.55, 2.26, 2.54, 2.77], "Hf48–H263": [2.77, 2.64, 2.2, 3.16, 2.31, 1.93, 2.01], "Si154–H262": [3.33, 3.16, 2.83, 2.71, 2.1, 1.47, 1.45], "Si154–H263": [1.45, 1.46, 2.02, 2.43, 2.88, 3.08, 3.33], "H262–H263": [2.11, 1.93, 0.84, 0.74, 0.8, 1.8, 2.1]}}}, "electrons_in_HSE06": {"gap of orthorhombic Hf₀.₅Zr₀.₅O₂, eV": 5.57, "start": {"iao_charges": {"H262": -0.3, "H263": -0.18, "Si154": 1.54, "Hf48": 1.54}, "localised orbitals over the valence edge of orthorhombic Hf₀.₅Zr₀.₅O₂": [{"eV": 0.87, "spin": "both", "filling": 1.0, "largest_shares": {"H262": 0.46, "O128": 0.09, "O147": 0.07}}]}, "top": {"iao_charges": {"H262": -0.05, "H263": 0.09, "Si154": 0.95, "Hf48": 1.54}, "localised orbitals over the valence edge of orthorhombic Hf₀.₅Zr₀.₅O₂": [{"eV": 2.29, "spin": "both", "filling": 1.0, "largest_shares": {"Si154": 0.46, "O141": 0.07, "Hf48": 0.07}}]}, "end": {"iao_charges": {"H262": -0.18, "H263": -0.3, "Si154": 1.54, "Hf48": 1.54}, "localised orbitals over the valence edge of orthorhombic Hf₀.₅Zr₀.₅O₂": [{"eV": 0.86, "spin": "both", "filling": 1.0, "largest_shares": {"H263": 0.46, "O128": 0.09, "O147": 0.07}}]}}, "ends_in_HSE06": {"start": [{"atom": "H262", "bonds_angstrom": {"Hf48": 2.01, "Zr43": 2.067}, "bond_angles_degrees": [112.1]}, {"atom": "H263", "bonds_angstrom": {"Si154": 1.452}}, {"atom": "Si154", "bonds_angstrom": {"H263": 1.452, "O237": 1.604, "O141": 1.612, "O242": 1.674}, "bond_angles_degrees": [106.5, 107.2, 107.7, 110.5, 111.4, 113.2]}, {"atom": "Hf48", "bonds_angstrom": {"O197": 1.963, "H262": 2.01, "O128": 2.023, "O241": 2.084, "O107": 2.138, "O118": 2.26}}], "end": [{"atom": "H262", "bonds_angstrom": {"Si154": 1.452}}, {"atom": "H263", "bonds_angstrom": {"Hf48": 2.009, "Zr43": 2.067}, "bond_angles_degrees": [112.1]}, {"atom": "Si154", "bonds_angstrom": {"H262": 1.452, "O237": 1.604, "O141": 1.612, "O242": 1.673}, "bond_angles_degrees": [106.5, 107.1, 107.7, 110.5, 111.3, 113.3]}, {"atom": "Hf48", "bonds_angstrom": {"O197": 1.963, "H263": 2.009, "O128": 2.023, "O241": 2.084, "O107": 2.139, "O118": 2.261}}]}, "near_atoms_in_HSE06_angstrom": {"start": {"H263": [-0.59, -1.65, 0.12], "H262": [0.63, -0.37, -1.02], "O237": [-2.2, -0.21, 1.43], "O196": [-1.75, 0.57, -1.01], "O239": [2.0, 1.22, 0.52], "Si154": [-1.91, -1.63, 0.73], "Si187": [1.45, 2.35, -0.54], "O205": [-0.11, 2.63, -0.76], "Si159": [-2.58, 1.0, 0.41], "Zr43": [-0.22, 0.92, -2.39], "O147": [1.73, 1.52, -1.97], "O128": [-0.21, -1.15, -2.9], "O241": [2.84, -1.26, -0.77], "Si165": [3.17, 0.12, 0.1], "Hf48": [1.28, -2.07, -1.89], "O240": [0.11, -2.06, 2.66], "O242": [-3.02, -1.82, -0.51], "O141": [-2.16, -2.83, 1.76], "O197": [1.12, -3.46, -0.51], "Si166": [-0.84, -3.39, 2.52], "O107": [2.54, -1.54, -3.53], "Si175": [-0.07, -4.48, -0.13], "O250": [-1.38, -3.93, -0.91], "Si169": [-4.58, -2.35, -0.52], "O118": [1.49, -3.9, -3.2]}, "top, those over 0.1 Å from the start": {"H263": [0.0, 0.0, 0.0], "H262": [0.47, -0.2, -0.53], "O237": [-1.75, -0.48, 1.08], "O196": [-1.85, 0.64, -1.17], "O239": [1.93, 1.04, 0.7], "Si154": [-1.47, -1.92, 0.29], "Si187": [1.41, 2.16, -0.41], "Si159": [-2.51, 0.76, 0.38], "Zr43": [-0.3, 1.18, -2.45], "O147": [1.66, 1.25, -1.8], "O128": [-0.13, -0.97, -2.8], "O241": [2.56, -1.34, -0.7], "Si165": [3.08, -0.01, 0.19], "Hf48": [1.16, -2.24, -1.9], "O240": [0.24, -2.16, 2.58], "O242": [-2.9, -2.06, -0.75], "O141": [-1.98, -2.95, 1.51], "O197": [1.21, -3.9, -0.76], "Si166": [-0.76, -3.45, 2.42], "Si175": [-0.02, -4.76, -0.13], "O250": [-1.39, -4.5, -0.98], "Si169": [-4.51, -2.43, -0.54], "O118": [1.47, -3.83, -3.27]}, "end, those over 0.1 Å from the start": {"H263": [0.63, -0.39, -1.03], "H262": [-0.59, -1.67, 0.12]}}, "run_times": ["r²SCAN relaxation in our DFT code (261 atoms): 148 s on 16 vCPUs (AMD EPYC).", "r²SCAN single point with a search for lower states in our DFT code, 5 runs (260 to 262 atoms): 239 to 1,233 s each on 16 vCPUs (AMD EPYC, Intel Xeon).", "sketches of the reaction's routes from a model of springs: 4 s on 2 vCPUs (AMD EPYC).", "searches for saddles and their ends with a learned potential, and not DFT (262 atoms): 5 s on one shared H100.", "search of the reaction's routes with the learned potential PET-MAD (262 atoms): 1,019 s on 16 vCPUs (AMD EPYC).", "r²SCAN single point in our DFT code (262 atoms): 53 s on 16 vCPUs (AMD EPYC).", "r²SCAN relaxation of a reaction's end in our DFT code, 3 runs (260 to 262 atoms): 254 to 569 s each on 16 vCPUs (AMD EPYC, Intel Xeon).", "r²SCAN elastic band in our DFT code (262 atoms): 7,911 s on 16 vCPUs (Intel Xeon).", "HSE06 relaxation in our DFT code (261 atoms): 552 s on 16 vCPUs (AMD EPYC).", "HSE06 single point with a search for lower states in our DFT code (261 atoms): 51 s on one H200.", "HSE06 relaxation of a reaction's end in our DFT code, 3 runs (260 to 262 atoms): 19 to 27 s each on one H100.", "HSE06 elastic band in our DFT code (262 atoms): 164 s on one H100.", "HSE06 single point with a search for lower states in our DFT code, 4 runs (260 to 262 atoms): 54 to 69 s each on one H100.", "HISS single point with a search for lower states in our DFT code, 5 runs (260 to 262 atoms): 76 to 104 s each on one H100.", "RPBE single point with a search for lower states in our DFT code, 5 runs (260 to 262 atoms): 141 to 368 s each on 16 vCPUs (AMD EPYC, AMD EPYC 9755, Intel Xeon, Intel Xeon 6975P-C).", "r²SCAN+rVV10 single point with a search for lower states in our DFT code, 5 runs (260 to 262 atoms): 257 to 588 s each on 16 vCPUs (AMD EPYC, Intel Xeon, Intel Xeon Platinum 8488C).", "r²SCAN displacements of hydrogen in our DFT code, 3 runs (262 atoms): 833 to 945 s each on 16 vCPUs (Intel Xeon)."]}